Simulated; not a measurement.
{"formula": "CrAl6", "space_group": "Cmcm", "property": "relaxed structure and formation energy", "method": {"name": "r²SCAN", "program": "dft", "known_error": "On magnetic metals in our tests, it missed measured formation enthalpies by 0.08 eV per atom and volumes by 2% on average. Its competing phases and elements may have used any of our builds. Put on one zero, their energies agreed within 0.13 meV per atom in nine of ten, but about one magnetic run in fifty ended in another state."}, "notes": ["A learned potential took the relaxation's first steps, and DFT finished it. No distortion of lower symmetry was looked for, except any that an order of spins or orbitals brings, so the crystal may be unstable against one.", "The hull is built from a list of measured and predicted phases of these elements, in the same method. Most of those were relaxed by a learned potential and then loosely by DFT, which in a few left the potential's cell as it was.", "In our tests the cohesive energies of 22 transition metals missed by 0.4 eV per atom on average, and a compound carries its elements' errors in proportion.", "The states at the Fermi level are averaged over about 0.1 eV.", "A label such as Al1 counts that element's sites, in the structure's order.", "The formation energy is relative to antiferromagnetic bcc Cr and fcc Al.", "Our list of phases has no other structure of this formula, so none was compared.", "r²SCAN puts the magnetic metals Cr, Fe and Co too low in energy beside many of their compounds, so one that has been made can seem unstable, most of all where that element is among its competing phases. In our tests, the formation energies of CoSb, Co₂P, Zr₂Co, HfCo₂, FeGe, FeSi and Cr₃Si lay about 0.1 to 0.2 eV per atom above measured ones, but those of Pt's alloys with Cr or Fe (CrPt₃, FePt, FePt₃ and Fe₃Pt) lay about as far below.", "r²SCAN can give a metal moments that are too large, or that the real one lacks, and can choose the wrong order."], "caution": "Some of these results are doubtful; see the notes after them.", "values": {"formation_energy_eV_per_atom": -0.035, "energy_above_hull_meV_per_atom": 80, "cohesive_energy_eV_per_atom": 3.61, "band_gap_eV": 0.0, "states_at_fermi_level_per_eV_per_atom": 0.4, "unenhanced_sommerfeld_coefficient_mJ_per_K2_per_mol_of_atoms": 0.93, "density_g_per_cm3": 3.23, "volume_Å3_per_atom": 15.71, "magnetic_order": "antiferromagnetic", "kind_of_order_is_decided_in_this_method": true, "net_moment_μB_per_formula_unit": 0.0, "dimensions_of_bonding": 3, "is_polar": false, "nearest_neighbours_Å": {"Cr–Al": 2.48}, "neighbours": {"Cr": "10 Al at 2.48 to 2.63 Å", "Al1": "2 Cr at 2.61 Å and 9 Al at 2.63 to 2.91 Å", "Al2": "1 Cr at 2.48 Å and 10 Al at 2.54 to 2.98 Å", "Al3": "2 Cr at 2.55 and 2.63 Å and 9 Al at 2.81 to 2.98 Å"}, "lowest_mixture_of_other_formulas": [{"formula": "CrAl3", "space_group": "I4/mmm", "share_of_atoms": 0.571, "formation_energy_eV_per_atom": -0.201, "structure_is_from": "the Materials Project"}, {"formula": "Al", "share_of_atoms": 0.429}], "energy_above_that_mixture_meV_per_atom": 80}, "structure": {"cell": {"a": 7.583, "b": 6.488, "c": 8.941}, "sites": [["Cr", "4c", 0, 0.0404, 0.25], ["Al", "8e", 0.1733, 0, 0], ["Al", "8f", 0, 0.363, 0.1012], ["Al", "8g", 0.1852, 0.712, 0.25]], "relaxed_in": "r²SCAN", "before_relaxation": {"source": "a calculated one, made by putting other elements into a structure from the Materials Project or the Crystallography Open Database and relaxing it with the learned potential PET-OMat", "space_group": "Cmcm", "cell": {"a": 7.593, "b": 6.548, "c": 8.921}, "sites": [["Cr", "4c", 0, 0.0421, 0.25], ["Al", "8e", 0.1716, 0, 0], ["Al", "8f", 0, 0.36, 0.0993], ["Al", "8g", 0.1863, 0.7168, 0.25]]}}, "notes_on_the_results": {"notes": ["The relaxed crystal is itself among the listed phases, one built by analogy with a form of MnAl₆.", "Against the structure on which the magnetic orders were first compared, the lowest one's relaxation strains the crystal by up to 1.2%."]}, "run_times": {"relaxation_and_ground_state": ["The learned potential PET-OMat, first guess at the structure, which DFT may not use (14 atoms): 7 s on 4 vCPUs (Intel Xeon).", "r²SCAN single point, 2 runs (14 atoms): 10 s (48 k-points, spin-polarised) and 10 s (216 k-points, light settings) on 4 vCPUs.", "r²SCAN single point, 20 runs (spin-polarised): from 4 s (14 atoms, 216 k-points, light settings) to 26 s (28 atoms, 200 k-points) on 16 vCPUs, summing to 3.8 min.", "r²SCAN relaxation, 5 runs (spin-polarised): from 7 s (14 atoms, 192 k-points, 5 steps) to 41 s (28 atoms, 200 k-points, 5 steps) on 16 vCPUs, summing to 1.8 min.", "r²SCAN single point with band energies (28 atoms, 200 k-points, bands at 116 k-points, spin-polarised): 30 s on 16 vCPUs (AMD EPYC).", "Together these used 99 vCPU-minutes."]}}